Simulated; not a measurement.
{"formula": "SrS", "space_group": "Fm-3m", "property": "the electronic and static permittivities, Born charges and optical vibrations at Γ", "method": {"name": "the dielectric response, starting from the crystal as relaxed in HSE06", "program": "our DFT code", "run_in": "HSE06", "as_run": ["Our DFT code calculated the response to a field and the vibrations at Γ by perturbation theory in HSE06, for the relaxed crystal."], "by_quantity": ["birefringence: HSE06, of the electrons alone, at long wavelengths; in size", "refractive index: HSE06, of the electrons alone, at long wavelengths"], "in_general": "Perturbation theory gives the electronic permittivity and, except in most magnets, the Born charges. Where it can't take the ground state's functional, another stands in. Harmonic vibrations give the ions' part. Against measurements, r²SCAN's electronic permittivity was typically 5% off (HSE06's 2%), at worst 31% high or 66% low, and the top frequency 3%. Across 120 crystals, r²SCAN's static permittivity was typically 4% off below 20, and 21% above. Our DFT code gives the electrons' response and force constants. A repeat uses VASP. Our own scripts take slopes where runs give only forces or Berry phases, impose symmetry and sum rules, find the modes, and apply Gonze and Lee's formulas."}, "notes": ["Our DFT code calculated the response to a field and the vibrations at Γ by perturbation theory in HSE06, for the relaxed crystal."], "values": {"electronic_permittivity": 4.2, "static_permittivity": 10.6, "refractive_index": 2.049, "birefringence": 0, "lowest_optical_vibration_at_Γ_in_cm⁻¹": 181, "highest_vibration_at_Γ_without_the_longitudinal_shift_in_cm⁻¹": 181, "highest_vibration_at_Γ_with_the_longitudinal_shift_in_cm⁻¹": 288}, "structure": {"cell": {"a": 6.033}, "sites": [["Sr", "4a", 0, 0, 0], ["S", "4b", 0.5, 0.5, 0.5]], "relaxed_in": "HSE06", "starting_structure": "a measured one from the Crystallography Open Database"}, "notes_on_the_results": {"notes": ["Electronic permittivity ε∞, with the ions held: 4.20. Well below the gap and above the vibrations, the mean gives a refractive index of 2.049.", "Born charges in e, as means over directions: Sr +2.35, S −2.35.", "Static permittivity, with the ions free and the cell held: 10.6. The ions' part comes from the vibration at 181 cm⁻¹, whose kinetic energy is 73% S and 27% Sr.", "Optical vibrations at Γ, without the longitudinal shift, in cm⁻¹: 181* (×3). Those marked * are infrared-active. With the field that a long polar wave brings, the highest frequency in any direction is 288 cm⁻¹."]}, "run_times": {"this_calculation": ["Our DFT code, HSE06 DFPT Γ-point phonons with their ground state (2 atoms, 6×6×6 k-mesh): 17 s on 16 vCPUs (Intel Xeon).", "Our DFT code, HSE06 single point (2 atoms, 4×4×4 k-mesh): 7 s on 16 vCPUs (Intel Xeon).", "Our DFT code, HSE06 DFPT permittivity and Born charges with their ground state (2 atoms, 4×4×4 k-mesh, 4×4×4 k-mesh for the field's response in a reduced basis, 3×3×3 k-mesh for the exact exchange in that response): 15 s on 16 vCPUs (Intel Xeon).", "Together these used 10 vCPU-minutes."]}}